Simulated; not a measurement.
{"formula": "SrRu2O6", "space_group": "P6_3/mcm", "property": "orbital make-up of the electronic states", "method": {"name": "r²SCAN, with Löwdin's projections of the states", "program": "our DFT code", "known_error": "In our tests on 61 crystals, our DFT code and VASP agreed within 0.05 eV on a centre and 1 point on a share nine times in ten, but another choice of orbitals often changes a share by 10 to 60% of itself, and typically moves a centre by 0.1 eV, or by 0.3 for an early metal's d and 0.7 for a metal's p."}, "notes": ["Our DFT code projects the states on free atoms' orbitals, made orthogonal by Löwdin's method, and our own script averages over energy, so counts and shares are approximate.", "A shell's centre is the mean energy of the middle 80% of its filled states, over all its element's atoms, and its marks are the means around their 10% and 90% points. Its count includes its share of the bonds, so a formally empty shell has one too.", "What a shell has below the lowest energy that is counted, as in the 2s bands of N, O and F, is left out, so its count can be short.", "Energies are from the valence-band top, and states are counted down to −12 eV. A shell may have gaps between its marks, so its centre is a mean and needn't be a level. Weight in a distant band can pull a mark far out, and the centre too.", "The shares of the highest filled and the lowest empty state are means over any states that are degenerate with them. Those within 0.3 eV can differ, since a flatter band nearby can outweigh that state.", "The rest of the states lies in shells that aren't named, such as most elements' outer s, or in no orbital, as between the atoms. Most metals' empty p shells aren't projected on, so their neighbours' counts and shares take in part of that weight.", "The empty d shell of Sr is projected on for the shares, and not for the counts.", "The d shell of Sr is wide enough to take in part of the neighbours' states, so its weight in the filled states can be too high.", "The remaining notes are on the crystal's structure and ground state.", "r²SCAN can choose the wrong magnetic order, or give one to a crystal that really has none."], "caution": "The crystal's structure or ground state is in some doubt; see the notes after the results.", "structure": {"cell": {"a": 5.203, "c": 10.598}, "sites": [["Sr", "2a", 0, 0, 0.25], ["Ru", "4d", "1/3", "2/3", 0], ["O", "12k", 0.3779, 0, 0.0994]], "relaxed_in": "r²SCAN", "starting_structure": "a calculated one from the Open Quantum Materials Database"}, "values": {"filled_shells": {"Ru 4d": {"electrons_per_atom": 5.6, "centre_eV": -4.24, "lower_mark_eV": -6.6, "upper_mark_eV": -0.5}, "O 2p": {"electrons_per_atom": 4.9, "centre_eV": -3.42, "lower_mark_eV": -6.2, "upper_mark_eV": -1.2}}, "shares_within_0.3_eV_of_the_valence_band_top_percent": {"O 2p": 56, "Ru 4d": 41, "Sr 4d": 1, "the rest": 2}, "shares_within_0.3_eV_of_the_conduction_band_bottom_percent": {"Ru 4d": 64, "O 2p": 31, "Sr 4d": 2, "the rest": 3}, "shares_of_the_highest_filled_state_percent": {"O 2p": 59, "Ru 4d": 37, "Sr 4d": 2, "the rest": 2}, "shares_of_the_lowest_empty_state_percent": {"Ru 4d": 67, "O 2p": 23, "Sr 4d": 6, "the rest": 4}}, "ground_state": {"method": "r²SCAN", "program": "our DFT code", "energy_above_hull_meV_per_atom": 0, "magnetic_order": "antiferromagnetic"}, "notes_on_the_results": {"notes": ["The remaining notes are on the crystal's structure and ground state.", "Without a U, the gap in r²SCAN of a compound with moments on an open d shell can be several times too narrow.", "The ground state leaves out spin–orbit coupling, which is strong on Ru, and can change or remove the moments, and with them the order and any gap."]}, "run_times": {"this_property": ["Our DFT code, r²SCAN single point with density of states, 2 runs (18 atoms, 108 k-points, 864-point k-mesh for the density of states, spin-polarised): 53 to 57 s each on 16 vCPUs (AMD EPYC).", "Of these, the runs added for the analysis of the shells (methods run: r²SCAN) used 14 vCPU-minutes.", "Of these, the runs added for the analysis of the band edges (methods run: r²SCAN) used 15 vCPU-minutes.", "A calculation may also rest on runs that weren't added for it."]}}